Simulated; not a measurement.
{"formula": "Tl2AgCuSe4", "space_group": "I-4", "property": "optical response and colour of a metal", "method": {"name": "r²SCAN+rVV10", "program": "dft", "known_error": "In our tests on 21 metals, its reflectance near 633 nm missed the measured one by 4 percentage points in the median, but by 19 to 28 in copper, TiN and AuAl₂, and in an earlier test by 38 in VN."}, "notes": ["The spectrum is that of independent particles, without local fields or spin–orbit coupling. The free electrons' damping isn't calculated, but taken as 0.1 eV. The transitions between bands are smeared by 0.1 eV, and their lifetimes, which would smooth peaks and dips, are left out.", "A reflectance is a flat surface's at normal incidence, and the colour is that of its mirror reflection in daylight. They and ε are means over polarisations. The film is free-standing and has that mean ε, and the sunlight is AM1.5G. The sphere is far smaller than the wavelength, and a value for a range is a mean over photon energy. The dip is the lowest clear local minimum from 390 to 750 nm, and its place is only rough.", "The remaining notes are on the crystal's structure and ground state.", "r²SCAN+rVV10 puts Cu's and Ag's filled d levels too high, so such a compound's gap is typically 0.6 to 1.1 eV too narrow, and can close."], "caution": "Some of these results are doubtful; see the notes after them.", "values": {"unscreened_plasma_energy_of_free_electrons_eV": null, "polarisation_of_plasmon_and_onset": "none, as they are those of the mean ε", "lowest_plasmon_eV": null, "interband_onset_eV": null, "reflectance_percent": {"450 nm": 25, "550 nm": 29, "633 nm": 33, "650 nm": 34}, "permittivity_at_633_nm": {"ε1": 3.5, "ε2": 8.3}, "dip_in_reflectance": {"wavelength_nm": 420, "reflectance_percent": 22}, "interband_ε2": {"0.5 eV": 7.3, "0.75 eV": 8.2, "1 eV": 12, "1.25 eV": 16, "1.5 eV": 12, "2 eV": 8.0, "3 eV": 4.3, "5 eV": 6.3}, "colour_CIELAB": {"L*": 61, "a*": 3, "b*": 8, "C*": 8}, "sunlight_absorbed_by_an_opaque_piece_percent": 65, "daylight_through_a_10_nm_film_percent": 52, "width_of_hyperbolic_range_eV": 0.0, "absorption_of_a_small_sphere_in_water_um2_per_um3": {"400 to 700 nm": 17, "700 to 1350 nm": 6.6}, "mean_interband_ε2_from_800_to_2500_nm": 12}, "structure": {"cell": {"a": 5.957, "c": 12.136}, "sites": [["Tl", "2a", 0, 0, 0], ["Tl", "2c", 0, 0.5, 0.25], ["Ag", "2b", 0, 0, 0.5], ["Cu", "2d", 0, 0.5, 0.75], ["Se", "8g", 0.2219, 0.267, 0.6322]], "relaxed_in": "r²SCAN+rVV10", "starting_structure": "a calculated one from the Open Quantum Materials Database"}, "ground_state": {"method": "r²SCAN+rVV10", "program": "dft", "energy_above_hull_meV_per_atom": 20, "magnetic_order": "none"}, "notes_on_the_results": {"notes": ["In this method it is a semimetal, whose few free carriers depend on how the Fermi level is smeared. Their plasma energy comes out about 0.2 eV, which is too rough to count as a value, and the plasmon gets none either.", "Up to 8 eV, the mean ε₂ of the transitions between bands has local peaks of 17 at 1.2 eV and 8.0 at 6.0 eV. It is already over 1 at 0.3 eV, the lowest energy that is looked at, so no onset is given.", "At 633 nm, depending on the polarisation, it reflects 35% across c and 31% along c, a contrast of 3 points by the unrounded values.", "Between 0.5 and 5 eV, a small sphere of it in water absorbs with its most prominent peak at 2.80 eV, where its cross-section for each volume is 20 μm² per μm³ and ε is 3.4 + 6.3i. By 5 eV that cross-section has risen further, to 38. The sphere's plasmon needs ε₁ near −3.5 and a small ε₂.", "From 6.64 eV to 6.89 eV, ε₁ is negative for one polarisation and positive for another, and that is the widest of several such stretches. But to count as hyperbolic it has to be larger in size than ε₂ in both, and no such range is 0.05 eV wide. Within that stretch it comes nearest at 6.68 eV, where ε is 0.13 + 5.4i across c and −0.12 + 5.7i along c."]}, "run_times": {"this_property": ["r²SCAN+rVV10 single point with independent-particle optics (8 atoms, 300 k-points, 150-point k-mesh for the optics, 125 bands, k·p interpolation between the k-points): 51 s on 4 vCPUs (AMD EPYC)."]}}